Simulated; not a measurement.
{"series": "dissociative adsorption, as the face changes (reaction: SiH₃Cl(g) → SiH₃* + Cl*; crystal: 4H-SiC; cover of the other sites: H; site: an atom of a step's edge and the lower terrace's nearest)", "what_changes": "the face", "about": "These values are gathered from the members' own records, and the series may have further members that aren't given here. A pair of members is compared in the methods that have both. The methods disagree on it if two put it in opposite orders, each by more than any stated margin, and it's otherwise too close to tell if one is within that margin. Signs are counted likewise. A percentage is null where the mean size is within the margin. Agreement between methods doesn't show that they're right.", "quantities": [{"quantity": "the adsorption energy, in eV", "methods_and_checks": ["Plane-wave PAW DFT on slabs in the DFT code, with no zero-point terms. A learned potential proposed the structures, r²SCAN+rVV10 converged them, and any other method is a single point on those. This sort of step missed our check against measurements. Against 3 measured activation energies of hydrides' and HCl's sticking on Si(001) and Ge(001), with zero-point terms added and the lowest of our mechanisms for each, r²SCAN+rVV10 was off by 0.33 eV on average (98% of their mean size), and too low in each. On the same structures the error was 0.26 eV (77%) in HSE06-D3(BJ), 0.21 eV (62%) in rev-vdW-DF2, 0.19 eV (57%) in RPBE. An apparent activation energy of sticking is only a rough measure of the saddle's energy from the gas. RPBE has no dispersion term, so can put a state that dispersion binds, as it does a large adsorbed molecule, far too high. The methods' agreement is therefore also counted without it."], "members": [{"member": "(000-1) with bilayer steps, at an atom of a step's edge and the lower terrace's nearest (bare Si and bare C)", "note": "Its own record lists a doubt. Its reaction energy is for the product in which SiH₃ goes to the C atom and Cl to the Si atom, and its other values are for a path on which SiH₃ goes to the Si atom and Cl to the C atom.", "r²SCAN+rVV10": -0.32, "HSE06-D3(BJ)": -0.58, "rev-vdW-DF2": -0.45, "RPBE": 0.25}, {"member": "(0001) with bilayer steps, at an atom of a step's edge and the lower terrace's nearest (bare C and bare Si)", "r²SCAN+rVV10": -0.29, "HSE06-D3(BJ)": -0.42, "rev-vdW-DF2": -0.31, "RPBE": 0.15}], "agreement": {"margin": 0.03, "all methods but RPBE": {"on_each_member's_sign": {"agree": 2, "disagree": 0}, "on_each_pair's_order": {"agree": 0, "disagree": 0, "too_close_to_tell": 1}}, "all methods": {"on_each_member's_sign": {"agree": 0, "disagree": 2}, "on_each_pair's_order": {"agree": 0, "disagree": 1}}, "HSE06-D3(BJ) against r²SCAN+rVV10": {"on_each_member's_sign": {"agree": 2, "disagree": 0}, "on_each_pair's_order": {"agree": 0, "disagree": 0, "too_close_to_tell": 1}, "mean_difference": -0.195, "mean_absolute_difference_as_percent_of_the_mean_size": 63.9, "mean_absolute_difference_in_changes_between_members_as_percent_of_their_mean_size": 433.3}, "rev-vdW-DF2 against r²SCAN+rVV10": {"on_each_member's_sign": {"agree": 2, "disagree": 0}, "on_each_pair's_order": {"agree": 0, "disagree": 0, "too_close_to_tell": 1}, "mean_difference": -0.075, "mean_absolute_difference_as_percent_of_the_mean_size": 24.6, "mean_absolute_difference_in_changes_between_members_as_percent_of_their_mean_size": 366.7}, "RPBE against r²SCAN+rVV10": {"on_each_member's_sign": {"agree": 0, "disagree": 2}, "on_each_pair's_order": {"agree": 0, "disagree": 0, "too_close_to_tell": 1}, "mean_difference": 0.505, "mean_absolute_difference_as_percent_of_the_mean_size": 165.6, "mean_absolute_difference_in_changes_between_members_as_percent_of_their_mean_size": 433.3}}}, {"quantity": "the reaction energy, in eV", "methods_and_checks": ["Plane-wave PAW DFT on slabs in the DFT code, with no zero-point terms. A learned potential proposed the structures, r²SCAN+rVV10 converged them, and any other method is a single point on those. This sort of step missed our check against measurements. Against 3 measured activation energies of hydrides' and HCl's sticking on Si(001) and Ge(001), with zero-point terms added and the lowest of our mechanisms for each, r²SCAN+rVV10 was off by 0.33 eV on average (98% of their mean size), and too low in each. On the same structures the error was 0.26 eV (77%) in HSE06-D3(BJ), 0.21 eV (62%) in rev-vdW-DF2, 0.19 eV (57%) in RPBE. An apparent activation energy of sticking is only a rough measure of the saddle's energy from the gas. RPBE has no dispersion term, so can put a state that dispersion binds, as it does a large adsorbed molecule, far too high. The methods' agreement is therefore also counted without it."], "members": [{"member": "(000-1) with bilayer steps, at an atom of a step's edge and the lower terrace's nearest (bare Si and bare C)", "note": "Its own record lists a doubt. Its reaction energy is for the product in which SiH₃ goes to the C atom and Cl to the Si atom, and its other values are for a path on which SiH₃ goes to the Si atom and Cl to the C atom.", "r²SCAN+rVV10": -2.41, "HSE06-D3(BJ)": -2.94, "rev-vdW-DF2": -2.37, "RPBE": -1.21}, {"member": "(0001) with bilayer steps, at an atom of a step's edge and the lower terrace's nearest (bare C and bare Si)", "r²SCAN+rVV10": -2.98, "HSE06-D3(BJ)": -3.46, "rev-vdW-DF2": -2.95, "RPBE": -1.85}], "agreement": {"margin": 0.03, "all methods but RPBE": {"on_each_member's_sign": {"agree": 2, "disagree": 0}, "on_each_pair's_order": {"agree": 1, "disagree": 0}}, "all methods": {"on_each_member's_sign": {"agree": 2, "disagree": 0}, "on_each_pair's_order": {"agree": 1, "disagree": 0}}, "HSE06-D3(BJ) against r²SCAN+rVV10": {"on_each_member's_sign": {"agree": 2, "disagree": 0}, "on_each_pair's_order": {"agree": 1, "disagree": 0}, "mean_difference": -0.505, "mean_absolute_difference_as_percent_of_the_mean_size": 18.7, "mean_absolute_difference_in_changes_between_members_as_percent_of_their_mean_size": 8.8}, "rev-vdW-DF2 against r²SCAN+rVV10": {"on_each_member's_sign": {"agree": 2, "disagree": 0}, "on_each_pair's_order": {"agree": 1, "disagree": 0}, "mean_difference": 0.035, "mean_absolute_difference_as_percent_of_the_mean_size": 1.3, "mean_absolute_difference_in_changes_between_members_as_percent_of_their_mean_size": 1.8}, "RPBE against r²SCAN+rVV10": {"on_each_member's_sign": {"agree": 2, "disagree": 0}, "on_each_pair's_order": {"agree": 1, "disagree": 0}, "mean_difference": 1.17, "mean_absolute_difference_as_percent_of_the_mean_size": 43.2, "mean_absolute_difference_in_changes_between_members_as_percent_of_their_mean_size": 12.3}}}]}